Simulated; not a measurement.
{"property": "energy of a planar fault in a random alloy", "host": "Si", "host_structure": "diamond-cubic", "alloy": "Si(1−x)Ge(x) at x = 0.833", "fault": "intrinsic stacking fault on (1 1 1)", "series": ["The intrinsic stacking fault on (1 1 1) in diamond-cubic Si(1−x)Ge(x)"], "definition": "The energy is the excess over the same cell before it slips, for each unit of area. It's the mean over six planes, each slipped in turn in its three directions, with no atoms changing places, and so with no segregation. The alloy is taken as random, in the host's structure, and needn't be stable so.", "method": "r²SCAN, with plane waves and PAW, in a leaning periodic cell of 144 atoms with no vacuum, and one fault in its 20 Å. The cell is a special quasirandom one of our own making, with as many guests in each plane, annealed so that their pairs, and the changes in those on slipping, are near a random alloy's. Its volume and atoms were relaxed. After each slip the atoms and the cell's height relaxed again. The plane waves faded out smoothly about a cutoff of 360 eV, with Gaussian smearing of 0.02 eV, and energies are taken to zero width. It was relaxed on 2×2×1 k-points, and its energy is on 3×3×2. The DFT code's search for lower electronic states ran on each final structure, and included magnetic ones. HSE06 and PBEsol repeated every slip as single points on r²SCAN's structures, at 300 and 300 eV. The structures were scaled by 0.998 for PBEsol, which brings the pure host to that functional's own volume. HSE06 took the coarser mesh, and its energies add r²SCAN's change from that to the finer one. There is no spin–orbit coupling, and no vibration or temperature. r²SCAN took 3 such cells, from different seeds, and the energy is their mean. The other methods took the first alone, and add r²SCAN's change from that to the mean. The details below are the first's.", "known_errors": "The changes from the pure host missed their check against six measured alloys, of Cu, Ag, Ni and Ge. All fell, as measured, but five fell too far, and the median error was 91% (19 mJ/m²). In Cu that can take the energy below zero, where the measured ones stay positive. The one semiconductor was GeSi, whose measured change is within its own error. Real alloys needn't be random. Denser k-meshes moved three metallic alloys' energies by about 2 mJ/m² or less, which is up to a third of a small one. Six pure metals in this short cell were within 3 mJ/m² of their own records, which is 16% for Ag. Dilute cells from different seeds can be alike, and then understate the error.", "fault_energy_mJ_per_m2": {"r2SCAN": 72.0, "HSE06": 63.7, "PBEsol": 60.7}, "agreement": "The methods agree on the sign. They span 11.3, or 17% of their mean size.", "by_cell_r2SCAN_mJ_per_m2": [72.2, 71.9, 71.9], "by_slip_mJ_per_m2": {"r2SCAN": [71.9, 72.4, 71.4, 71.2, 73.0, 72.0, 72.1, 71.9, 71.9, 73.1, 71.4, 71.3, 70.0, 73.5, 74.4, 73.0, 73.4, 71.3], "HSE06": [63.7, 64.4, 62.9, 63.0, 64.7, 63.9, 63.9, 63.8, 63.7, 65.0, 63.0, 62.8, 61.3, 65.3, 66.3, 64.7, 65.3, 63.0], "PBEsol": [60.6, 61.2, 60.0, 59.9, 61.8, 60.9, 61.0, 60.7, 60.7, 62.0, 59.9, 60.1, 58.5, 62.3, 63.0, 61.6, 62.1, 60.0]}, "standard_deviation_of_single_slips_r2SCAN_mJ_per_m2": 1.1, "at_the_fault_r2SCAN": {"on_the_coarser_mesh_mJ_per_m2": 72.3, "expansion_along_the_normal_ang": 0.037, "bonds_across_a_plane": {"Ge–Ge": {"count": 25.0, "mean_ang": 2.457}, "Ge–Si": {"count": 10.0, "mean_ang": 2.413}, "Si–Si": {"count": 1.0, "mean_ang": 2.371}}}, "before_the_slip_r2SCAN": {"a_ang": 5.635, "a_over_the_host's": 1.0349, "bonds_in_the_cell": {"Ge–Ge": {"count": 201.0, "mean_ang": 2.454}, "Ge–Si": {"count": 78.0, "mean_ang": 2.413}, "Si–Si": {"count": 9.0, "mean_ang": 2.372}}, "mean_bader_charges_e": {"Ge": -0.05, "Si": 0.27}, "cell_ang": [[11.953, -6.901, 0.0], [0.0, 13.802, 0.0], [0.0, 0.0, 19.519]], "atoms_ang": ["Ge 1.984 1.173 0.390", "Ge 4.002 4.579 0.389", "Ge 5.979 1.165 0.396", "Ge 7.939 4.572 0.396", "Ge 9.994 1.106 0.390", "Ge -0.003 11.503 0.409", "Ge 1.962 8.027 0.427", "Ge 4.002 -2.291 0.421", "Ge 5.980 8.062 0.407", "Si 7.975 -2.300 0.427", "Ge 9.957 -5.727 0.436", "Si -0.013 4.634 0.386", "Ge 1.976 1.159 2.840", "Ge 3.990 4.604 2.844", "Ge 5.977 1.104 2.856", "Ge 7.970 4.597 2.846", "Ge 9.977 1.133 2.847", "Ge 0.001 11.511 2.857", "Si 1.998 8.057 2.837", "Ge 4.018 -2.282 2.876", "Ge 6.007 8.069 2.859", "Ge 7.942 -2.325 2.851", "Si 9.925 -5.724 2.848", "Ge -0.014 4.611 2.802", "Ge 3.984 2.293 3.664", "Ge 5.987 5.759 3.670", "Ge 7.975 2.286 3.659", "Ge 9.952 5.799 3.650", "Ge 0.035 9.190 3.652", "Ge 2.001 -1.143 3.671", "Ge 3.966 9.192 3.646", "Si 5.988 -1.164 3.697", "Si 7.988 -4.611 3.644", "Ge 9.944 -1.167 3.691", "Ge -0.044 2.300 3.631", "Ge 1.985 5.780 3.634", "Ge 3.994 2.290 6.108", "Ge 6.018 5.767 6.124", "Ge 7.974 2.244 6.111", "Ge 9.927 5.776 6.110", "Ge 0.003 9.198 6.103", "Ge 1.999 -1.144 6.124", "Ge 3.980 9.214 6.098", "Si 6.012 -1.140 6.079", "Ge 7.973 -4.622 6.062", "Si 9.919 -1.151 6.107", "Ge -0.014 2.319 6.085", "Ge 1.983 5.752 6.093", "Ge -0.010 0.018 6.929", "Ge 1.994 3.441 6.914", "Ge 4.031 -0.020 6.936", "Ge 5.992 3.443 6.917", "Si 7.965 -0.045 6.874", "Ge 9.954 3.450 6.906", "Ge -0.050 6.878 6.895", "Ge 1.988 10.351 6.960", "Ge 3.992 6.907 6.916", "Ge 5.987 -3.419 6.879", "Si 7.975 6.927 6.920", "Ge 9.944 -3.426 6.909", "Ge 0.013 0.033 9.387", "Ge 1.996 3.400 9.370", "Si 3.952 0.005 9.352", "Ge 5.976 3.443 9.363", "Ge 7.948 -0.014 9.292", "Ge 9.982 3.454 9.357", "Ge -0.002 6.895 9.344", "Si 1.997 10.363 9.366", "Ge 3.988 6.910 9.363", "Ge 5.958 -3.436 9.343", "Ge 8.010 6.935 9.337", "Ge 9.955 -3.486 9.370", "Si 2.019 1.121 10.161", "Ge 3.974 4.600 10.172", "Ge 5.935 1.117 10.151", "Ge 7.979 4.613 10.154", "Ge 9.942 1.139 10.153", "Ge 0.041 11.503 10.168", "Ge 1.989 8.085 10.158", "Ge 3.947 -2.269 10.156", "Ge 5.992 8.061 10.193", "Ge 7.960 -2.301 10.165", "Si 9.978 -5.753 10.193", "Ge 0.004 4.585 10.167", "Ge 1.989 1.107 12.586", "Ge 3.982 4.602 12.619", "Ge 5.971 1.110 12.611", "Ge 7.974 4.617 12.601", "Ge 9.958 1.147 12.607", "Ge 0.045 11.525 12.625", "Ge 2.007 8.049 12.613", "Ge 3.981 -2.267 12.624", "Si 5.992 8.059 12.606", "Ge 7.930 -2.292 12.616", "Si 9.951 -5.744 12.564", "Ge -0.006 4.590 12.612", "Ge 3.974 2.290 13.424", "Ge 5.977 5.788 13.412", "Ge 7.957 2.302 13.418", "Ge 9.976 5.793 13.389", "Ge 0.008 9.205 13.425", "Si 2.005 -1.149 13.452", "Ge 4.027 9.201 13.401", "Si 5.965 -1.155 13.413", "Ge 7.977 -4.626 13.390", "Ge 9.949 -1.161 13.434", "Ge -0.032 2.271 13.398", "Ge 1.983 5.744 13.467", "Ge 3.933 2.323 15.879", "Ge 5.974 5.756 15.868", "Ge 7.958 2.291 15.870", "Ge 9.976 5.762 15.842", "Ge 0.013 9.180 15.875", "Si 1.986 -1.140 15.824", "Ge 3.991 9.197 15.854", "Ge 5.961 -1.147 15.816", "Ge 8.014 -4.585 15.854", "Ge 9.976 -1.188 15.887", "Ge -0.002 2.335 15.868", "Si 1.989 5.721 15.880", "Ge 0.031 0.005 16.656", "Si 1.969 3.489 16.659", "Ge 3.944 -0.010 16.642", "Ge 5.959 3.445 16.708", "Ge 7.967 -0.024 16.676", "Ge 9.965 3.448 16.663", "Ge 0.037 6.865 16.714", "Ge 2.000 10.393 16.652", "Ge 3.947 6.883 16.668", "Ge 5.994 -3.448 16.664", "Ge 7.980 6.910 16.676", "Si 9.969 -3.454 16.686", "Ge -0.006 0.006 19.111", "Ge 1.953 3.488 19.079", "Ge 3.978 0.007 19.094", "Si 5.970 3.440 19.117", "Ge 7.967 -0.038 19.129", "Ge 9.958 3.429 19.112", "Si 0.012 6.865 19.128", "Ge 2.001 10.348 19.114", "Ge 3.981 6.900 19.120", "Ge 6.019 -3.425 19.120", "Ge 7.974 6.897 19.121", "Ge 9.958 -3.407 19.109"]}, "run_times": ["r²SCAN relaxation of the perfect crystal, in the DFT code (2 atoms): 6 s on 8 vCPUs (AMD EPYC).", "r²SCAN relaxation and single point of the perfect alloy, in the DFT code, 3 runs (144 atoms): 559 to 610 s each on 16 vCPUs (AMD EPYC).", "r²SCAN relaxation and single point of the alloy, slipped on one plane, in the DFT code, 54 runs (144 atoms): 368 to 686 s each on 16 vCPUs (AMD EPYC).", "HSE06 single points on r²SCAN's structures, in the DFT code (144 atoms): 203 s on one H200.", "PBEsol search for the perfect crystal's volume, in the DFT code (2 atoms): 4 s on 8 vCPUs (AMD EPYC).", "PBEsol single points on r²SCAN's structures, in the DFT code, 19 runs (144 atoms): 164 to 250 s each on 16 vCPUs (AMD EPYC)."]}